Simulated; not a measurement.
{"formula": "Ca2ScIrO6", "space_group": "C2/m", "property": "magnetic ordering temperature, exchange couplings and magnons", "method": {"name": "r²SCAN linear response, with a classical Monte Carlo", "program": "The DFT code and UppASD 6.0.2"}, "notes": ["These values belong to the calculated collinear order, which may well not be the real one, and another order would have others.", "The spins are turned slightly, with all the electrons free to relax, and the energy is mapped on E = −Σ J e·e over pairs of unit vectors, so a positive J favours parallel spins.", "The Curie–Weiss temperature is much rougher than an ordering temperature, and can have the wrong sign where couplings compete.", "A coupling's neighbours are the number of such pairs that an atom of its first site has, on average.", "An element's sites are numbered as they come in the structure.", "The values leave out spin–orbit coupling.", "The remaining notes are on the crystal's structure and ground state.", "Without a U, r²SCAN can turn an insulating oxide or halide with moments into a metal.", "The magnetic orders were compared without spin–orbit coupling, which is strong on Ir, and can change which is lowest.", "r²SCAN can give a metal moments that are too large, or that the real one lacks, and can choose the wrong order."], "caution": "Some of these results are doubtful; see the notes after them.", "structure": {"cell": {"a": 9.492, "b": 5.552, "c": 5.561, "beta": 125.12}, "sites": [["Ca", "4i", 0.2477, 0, 0.7283], ["Sc", "2a", 0, 0, 0], ["Ir", "2d", 0, 0.5, 0.5], ["O", "4i", 0.2602, 0, 0.1605], ["O", "8j", 0.0555, 0.2547, 0.3129]], "relaxed_in": "r²SCAN", "starting_structure": "a calculated one, made by putting other elements into a structure from the Materials Project or the Crystallography Open Database and relaxing it with the learned potential PET-OMat"}, "values": {"curie_temperature_K": 203, "mean_field_temperature_K": 270, "curie_weiss_temperature_K": 270, "model_keeps_the_order": true, "magnon_bandwidth_meV": 100, "spin_wave_stiffness_meV_Å2": 274, "exchange_stiffness_pJ_per_m": 1.8, "mean_spins_with_what_they_induce_μB": {"Ir": 2.0}, "chief_couplings": [{"pair": "Ir–Ir", "distance_Å": 5.5, "neighbours": 4, "J_meV": 6.4}, {"pair": "Ir–Ir", "distance_Å": 5.55, "neighbours": 2, "J_meV": 10.6}, {"pair": "Ir–Ir", "distance_Å": 5.55, "neighbours": 6, "J_meV": 4.8}, {"pair": "Ir–Ir", "distance_Å": 7.77, "neighbours": 2, "J_meV": -0.6}, {"pair": "Ir–Ir", "distance_Å": 7.86, "neighbours": 4, "J_meV": 0.36}]}, "ground_state": {"method": "r²SCAN", "program": "dft", "energy_above_hull_meV_per_atom": 21, "magnetic_order": "ferromagnetic"}, "notes_on_the_results": {"notes": ["An oxide or a halide without a gap is often a false metal, whose couplings can be far from the real crystal's.", "In this calculation it is a metal. The moments on O1 (0.17 μB) and O2 (0.12 μB) count as induced, and not as spins. Induced moments are by Hirshfeld's partitioning.", "All of one atom's couplings add up to: Ir +69.8 meV. The model fades them out between 12 and 24 Å, and each sum is of the faded ones, though the chief couplings are given whole.", "In the model this order is stable against every small turn, so no spiral, canting or other order lies lower.", "The magnons are from linear spin-wave theory without anisotropy. Their stiffness is the geometric mean of three principal values that run from 210 to 390 meV Å². The higher magnons would be broadened by the electrons' spin flips.", "The response is on a k-mesh of 729 points, with a smearing of 0.1 eV.", "A metal's distant couplings converge slowly. In our test on 142 metals of up to 16 atoms, by the force theorem, a k-mesh 1.5 times as fine, with the couplings faded out by 36 Å, changed the mean-field temperature by a median 1%. It changed those stiffnesses and magnon speeds that we would give as values by a median 3%, and one in ten by over 14%, and it reversed the order's stability against small turns in 9 of the metals.", "The remaining notes are on the crystal's structure and ground state.", "The crystal lies 21 meV per atom above another structure of this formula, one from Alexandria in space group P2_1/c.", "By the formula's charges, its Ir has four 5d electrons, and in an octahedron spin–orbit coupling usually leaves such an ion with no moment (J = 0). So the real crystal may well have no moments on Ir, and no order of them. In our tests K₂OsBr₆ and Ba₂YIrO₆ kept their moments even with the coupling, though both are really non-magnetic (Warzanowski et al., doi:10.1103/PhysRevB.108.125120, 2023; and Hammerath et al., arXiv:1707.06027, 2017)."]}, "run_times": {"this_property": ["r²SCAN single point (10 atoms, 5×5×5 k-mesh, spin-polarised, light settings): 14 s on 4 vCPUs (Intel Xeon).", "r²SCAN single point with exchange couplings (10 atoms, 9×9×9 k-mesh, spin-polarised): 6.0 min on 8 vCPUs (Intel Xeon).", "UppASD, classical Heisenberg Monte Carlo temperature scan with the model's ground state and spin waves (1 spin and 236 couplings per cell, supercells of some thousands of spins): 3.5 min on 2 vCPUs (AMD EPYC).", "Together these used 56 vCPU-minutes."]}}